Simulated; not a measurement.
{"formula": "CoPt2", "space_group": "P-3m1", "property": "Bader charges", "method": {"name": "r²SCAN, with Bader's analysis of the density", "program": "our DFT code", "known_error": "In our tests on over 100 crystals, our DFT code's and VASP's mean charges of an element differed by 0.01 e in the median, and by about 0.3 e at most, in perchlorates, where our DFT code's match a calculation with all the electrons."}, "notes": ["A Bader charge is not an oxidation state: in a salt it's usually smaller, and in an alloy it also counts how the atoms share the space.", "Our own script averages the atoms' charges, and gives any maximum of the density on a bond between two like atoms of a non-metal or metalloid to those atoms.", "Electrons between the atoms, as in an electride, count as an atom's unless the density has a maximum there.", "The values leave out spin–orbit coupling.", "The remaining notes are on the crystal's structure and ground state.", "r²SCAN puts the magnetic metals Cr, Fe and Co too low in energy beside many of their compounds, so one that has been made can seem unstable, most of all where that element is among its competing phases.", "r²SCAN can give a metal moments that are too large, or that the real one lacks, and can choose the wrong order."], "caution": "The crystal's structure or ground state is in some doubt; see the notes after the results.", "values": {"mean_charges_e": {"Co": 0.56, "Pt": -0.28}, "mean_basin_volumes_Å3": {"Co": 10.4, "Pt": 16.0}}, "structure": {"cell": {"a": 2.715, "c": 6.654}, "sites": [["Co", "1a", 0, 0, 0], ["Pt", "2d", "1/3", "2/3", 0.3143]], "relaxed_in": "r²SCAN", "starting_structure": "a calculated one from the Alexandria database"}, "ground_state": {"method": "r²SCAN", "program": "our DFT code", "energy_above_hull_meV_per_atom": 40, "magnetic_order": "antiferromagnetic"}, "notes_on_the_results": {"notes": ["The remaining notes are on the crystal's structure and ground state.", "The crystal lies 40 meV per atom above another structure of this formula, one from Alexandria in space group I4/mmm."]}, "run_times": {"this_property": ["Our DFT code, r²SCAN single point with Bader charges (6 atoms, 2,304 k-points, spin-polarised): 18 s on 16 vCPUs (AMD EPYC)."]}}